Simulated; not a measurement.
{"formula": "Y3BiO3", "space_group": "C2/m", "property": "self-trapping of a carrier as a small polaron", "of": {"carrier": "electron"}, "method": {"name": "r²SCAN supercell at one k-point, searched from several distortions in PBEsol, with the carrier's self-interaction avoided by taking its energy from an orbital of the distorted, neutral cell and its forces from a run with a twentieth of it, and corrected for the cell's size", "program": "VASP 6.6.1, with our DFT code for the permittivities, and pydefect 0.10.1 for the correction", "known_error": "In 34 cases in oxides and halides, of which only three were free holes, it agreed with measurement on whether a carrier traps itself."}, "notes": ["The values leave out spin–orbit coupling."], "caution": "Some of these results are doubtful; see the notes after them.", "values": {"trapping_energy_eV": null}, "structure": {"cell": {"a": 13.114, "b": 3.897, "c": 11.737, "beta": 118.43}, "sites": [["Y", "4i", 0.1221, 0, 0.4403], ["Y", "4i", 0.1291, 0, 0.9038], ["Y", "4i", 0.3459, 0, 0.795], ["Bi", "4i", 0.3815, 0, 0.3197], ["O", "4i", 0.0623, 0, 0.1911], ["O", "4i", 0.3108, 0, 0.5922], ["O", "4i", 0.3374, 0, 0.9857]], "relaxed_in": "r²SCAN", "starting_structure": "a guess, made by putting other elements into another crystal's structure, and relaxing or resizing it with learned potentials"}, "ground_state": {"method": "r²SCAN", "program": "our DFT code", "energy_above_hull_meV_per_atom": 36, "magnetic_order": "none"}, "notes_on_the_results": {"notes": ["The supercell has 70 atoms, and its images lie 11.7 Å apart. In that cell, at one mean-value k-point, away from Γ, VASP relaxed four starting distortions with PBEsol. In r²SCAN, at that k-point, the undistorted cell's lowest empty orbital is 84% on Y, 9% on Bi and 7% on O, counting only what lies within spheres about the atoms, which would miss much of it if it is s-like. The electron's level is the energy of the lowest empty orbital of the distorted, neutral cell.", "Self-trapping energy: not settled, since from one starting structure its level reached the other band edge, which a semilocal gap puts too near, and the method can't follow it there.", "No starting structure that finished left the electron localised.", "The remaining notes are on the crystal's structure and ground state.", "In r²SCAN, a gap as narrow as this crystal's is often half the real one, or less."]}, "run_times": {"this_property": ["Our DFT code, r²SCAN single point (14 atoms, 36 k-points): 9 s on 4 vCPUs (AMD EPYC).", "Our DFT code, r²SCAN DFPT Γ-point phonons, permittivity and Born charges with their ground state (14 atoms, 108 k-points, 192-point k-mesh for the density and further k-points of its own for the field's response): 4.4 min on 16 vCPUs (AMD EPYC)."]}}